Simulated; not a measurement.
{"formula": "Sr2ZnO2IBr", "space_group": "I4mm", "property": "Bader charges", "method": {"name": "r²SCAN+rVV10, with Bader's analysis of the density", "program": "our DFT code", "known_error": "In our tests on over 100 crystals, our DFT code's and VASP's mean charges of an element differed by 0.01 e in the median, and by about 0.3 e at most, in perchlorates, where our DFT code's match a calculation with all the electrons."}, "notes": ["A Bader charge is not an oxidation state: in a salt it's usually smaller, and in an alloy it also counts how the atoms share the space.", "Our own script averages the atoms' charges, and gives any maximum of the density on a bond between two like atoms of a non-metal or metalloid to those atoms.", "The values leave out spin–orbit coupling.", "The remaining notes are on the crystal's structure and ground state.", "The gap of an oxide of Zn, Cd, In or tetravalent Sn in r²SCAN+rVV10 is often half the real one."], "values": {"mean_charges_e": {"Sr": 1.56, "Zn": 1.21, "O": -1.41, "I": -0.74, "Br": -0.77}, "mean_basin_volumes_Å3": {"Sr": 17.2, "Zn": 10.1, "O": 13.5, "I": 43.9, "Br": 34.6}}, "structure": {"cell": {"a": 4.095, "c": 17.899}, "sites": [["Sr", "2a", 0, 0, 0], ["Sr", "2a", 0, 0, 0.18], ["Zn", "2a", 0, 0, 0.5901], ["O", "4b", 0, 0.5, 0.0883], ["I", "2a", 0, 0, 0.4044], ["Br", "2a", 0, 0, 0.7509]], "relaxed_in": "r²SCAN+rVV10", "starting_structure": "a calculated one from the Open Quantum Materials Database"}, "ground_state": {"method": "r²SCAN+rVV10", "program": "our DFT code", "energy_above_hull_meV_per_atom": 14, "magnetic_order": "none"}, "run_times": {"this_property": ["Our DFT code, r²SCAN+rVV10 single point with Bader charges (7 atoms, 243 k-points): 28 s on 4 vCPUs (Intel Xeon)."]}}